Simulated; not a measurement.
{"formula": "BaTiO3", "space_group": "P4mm", "property": "spin–orbit splittings at the band edges", "method": {"name": "r²SCAN with spin–orbit coupling", "program": "dft", "known_error": "In our tests on 11 semiconductors with no atom heavier than tellurium, r²SCAN's split-off energies were typically 5% under the measured ones (in Carrier and Wei, arXiv:cond-mat/0403409), while its gaps are usually too narrow, and its spin splittings have had only one test against measurement (Sakano et al., arXiv:1205.3005)."}, "notes": ["The bands, and so the gap, were made self-consistent with spin–orbit coupling, with no atom moved.", "The remaining notes are on the crystal's structure and ground state.", "The gap in r²SCAN is typically 20 to 30% too narrow, by our tests."], "structure": {"cell": {"a": 3.972, "c": 4.113}, "sites": [["Ba", "1a", 0, 0, 0], ["Ti", "1b", 0.5, 0.5, 0.4819], ["O", "1b", 0.5, 0.5, 0.0391], ["O", "2c", 0.5, 0, 0.5221]], "relaxed_in": "r²SCAN", "starting_structure": "a measured one from the Crystallography Open Database"}, "values": {"r²SCAN_gap_without_the_coupling_eV": 2.23, "r²SCAN_gap_with_the_coupling_eV": 2.23, "valence_top_at": "A", "conduction_bottom_at": "Γ", "valence_spin_splitting_meV": 0, "valence_spin_splitting_coefficient_α_eV_Å": "under 0.05", "conduction_spin_splitting_meV": 0, "conduction_spin_splitting_coefficient_α_eV_Å": "under 0.05"}, "measured": ["The measured band gap is 3.2 eV, at an unstated temperature, on a bulk sample, taken here to be of the form with space group P4mm (quoted by Rault et al., arXiv:1302.4603, 2013).", "A measured gap includes the effects of vibrations and of spin–orbit coupling, which usually narrow it, and an optical one is lower again by the exciton's binding. Where the gap is indirect, a value that isn't said to be direct or indirect may be the lowest direct gap.", "Measured: band gap 3.1 eV (single crystal).", "Measured: band gap 3.3 eV (n-type).", "Measured: band gap 3.22 eV (perovskite)."], "ground_state": {"method": "r²SCAN", "program": "dft", "energy_above_hull_meV_per_atom": 0, "magnetic_order": "none"}, "notes_on_the_results": {"notes": ["Without the coupling, neither edge is a threefold level that lies clear of the other bands, so no split-off energy is given.", "Spins at the valence edge: the band's two branches lie within 1 meV of each other. Near A they have no splitting that is linear in k, or one with a coefficient under 0.05 eV Å.", "Spins at the conduction edge: the band's two branches lie within 1 meV of each other. Near Γ they have no splitting that is linear in k, or one with a coefficient under 0.05 eV Å."]}, "run_times": {"this_property": ["r²SCAN+SOC single point with band energies (5 atoms, 128 k-points, with a search for the band edges): 55 s on 4 vCPUs (Intel Xeon)."]}}